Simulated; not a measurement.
{"formula": "BaGaAl", "space_group": "P4/nmm", "property": "optical response and colour of a metal", "method": {"name": "r²SCAN", "program": "dft", "known_error": "In our tests on 21 metals, its reflectance near 633 nm missed the measured one by 4 percentage points in the median, but by 19 to 28 in copper, TiN and AuAl₂, and in an earlier test by 38 in VN."}, "notes": ["The spectrum is that of independent particles, without local fields or spin–orbit coupling. The free electrons' damping isn't calculated, but taken as 0.1 eV. The transitions between bands are smeared by 0.1 eV, and their lifetimes, which would smooth peaks and dips, are left out.", "A reflectance is a flat surface's at normal incidence, and the colour is that of its mirror reflection in daylight. They and ε are means over polarisations. The film is free-standing and has that mean ε, and the sunlight is AM1.5G. The sphere is far smaller than the wavelength, and a value for a range is a mean over photon energy. The dip is the lowest clear local minimum from 390 to 750 nm, and its place is only rough.", "The lowest plasmon is taken as the first energy at which ε₁ rises through zero with an ε₂ under 2, or under 5 if that zero is sharp. The strongest peak of energy loss can lie far higher. Over 8 eV ε₁ often grazes zero, so the plasmon can be many eV wide, and another zero could have counted. Its energy hasn't been tested against measurement."], "caution": "The crystal's structure or ground state is in some doubt; see the notes after the results.", "structure": {"origin_choice": 2, "cell": {"a": 4.494, "c": 8.287}, "sites": [["Ba", "2c", 0.25, 0.25, 0.3196], ["Ga", "2c", 0.25, 0.25, 0.8131], ["Al", "2a", 0.75, 0.25, 0]], "relaxed_in": "r²SCAN", "starting_structure": "a calculated one from the Alexandria database"}, "values": {"unscreened_plasma_energy_of_free_electrons_eV": 2.64, "least_unscreened_plasma_energy_over_polarisations_eV": 0.98, "polarisation_of_plasmon_and_onset": "across c", "lowest_plasmon_eV": 10.86, "interband_onset_eV": null, "reflectance_percent": {"450 nm": 53, "550 nm": 57, "633 nm": 56, "650 nm": 56}, "permittivity_at_633_nm": {"ε1": 3.3, "ε2": 27}, "dip_in_reflectance": {"wavelength_nm": 480, "reflectance_percent": 52}, "interband_ε2": {"0.5 eV": 15, "0.75 eV": 14, "1 eV": 19, "1.25 eV": 22, "1.5 eV": 25, "2 eV": 26, "3 eV": 18, "5 eV": 4.7}, "colour_CIELAB": {"L*": 79, "a*": 0, "b*": 2, "C*": 2}, "sunlight_absorbed_by_an_opaque_piece_percent": 46, "daylight_through_a_10_nm_film_percent": 19, "width_of_hyperbolic_range_eV": 0.13, "absorption_of_a_small_sphere_in_water_um2_per_um3": {"400 to 700 nm": 12, "700 to 1350 nm": 3.7}, "mean_interband_ε2_from_800_to_2500_nm": 19}, "ground_state": {"method": "r²SCAN", "program": "dft", "energy_above_hull_meV_per_atom": 0, "magnetic_order": "none"}, "notes_on_the_results": {"notes": ["The free electrons' plasma energy is 2.64 eV (3.2 across c and 1.0 along c). The plasmon is given for light polarised across c, where the crystal conducts best. That polarisation's ε₁ first rises through zero at 0.68 eV, but with an ε₂ of 21 that is too damped to count as a plasmon. The lowest zero that is sharp, or has little loss, is the plasmon at 10.86 eV.", "Up to 8 eV, the mean ε₂ of the transitions between bands has a local peak of 29 at 1.8 eV. For light polarised across c, the ε₂ of the transitions between bands is already over 1 at 0.3 eV, the lowest energy that is looked at, so no onset is given. A clear window, in which it stays under 1 just above the plasmon, is looked for only where the plasmon lies under 5 eV.", "At 633 nm, depending on the polarisation, it reflects 60% across c and 50% along c, a contrast of 10 points.", "The absorption of a small sphere of it in water has no strong, clear peak between 0.5 and 5 eV, but rises to 109 μm² per μm³ by 5 eV. The sphere's plasmon needs ε₁ near −3.5 and a small ε₂.", "From 0.3 eV, the lowest energy that is looked at, to 0.43 eV the crystal is hyperbolic: ε₁ is negative for one polarisation and positive for another, and in both larger in size than ε₂. The loss matters least at 0.32 eV, where ε is −84 + 57i across c and 18 + 5.3i along c. Its upper end is set by the negative ε₁, and just beyond it ε is −31 + 32i across c.", "The remaining notes are on the crystal's structure and ground state.", "Learned potentials relaxed some other structures of this formula and put them higher, and DFT didn't calculate them, so one may still be lower."]}, "run_times": {"this_property": ["r²SCAN single point with independent-particle optics (6 atoms, 384 k-points, 57 empty bands, k·p interpolation between the k-points): 6.9 min on 4 vCPUs (AMD EPYC)."]}}